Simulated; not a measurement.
{"material": "amorphous SiO₂/largely crystalline HfO₂ with an oxide layer of 75% Tm and 25% Po", "family": "dipole layers between amorphous silica and largely crystalline hafnia", "design": {"dopant": "Po", "codopant": "Tm", "share": 75}, "added_cations_1e14_per_cm2": {"Po": 1.81, "Tm": 5.44}, "method": "Learned potentials made this structure. NEP89 quenched the two films, and PET-MAD relaxed them, and then, with every mass set to 25 u, melted the middle of the stack at 5000 K, held it at 3200 K for 4.5 ps, cooled it to 1400 K in 9 ps and then to 100 K, and relaxed it. r²SCAN in our DFT code at 500 eV (PAW, Γ point, dipole correction) then relaxed it for up to 12 steps, towards 0.12 eV/Å. Atoms tagged 0 stayed where the potentials put them, and those tagged 2 moved as one body. The undoped stacks' and crystalline oxides' values were calculated beforehand in our DFT code, with the same PAW files. A threshold shift is the vacuum step of a blank, which is the same stack with a layer of HfO₂, less this stack's. The learned potential is poor for open 4f shells, so it melted Lu in place of Tm, and only the DFT relaxation tells the two apart. There Tm is trivalent, with its 4f electrons held in the core, so their levels are left out of the gap.", "check_against_measurements": "This method missed its check: for six elements, differences between mean shifts were 0.32 V off, where 0.25 was allowed and predicting no change gives 0.44. That supports a large change's direction, and not its size. The other quantities are unchecked. No measured shift was compared for Po. No measured shift was compared for Tm.", "limits": "There is no silicon channel, gate metal or fixed charge, and the layer was put at the interface by hand. The potentials have no explicit long-range electrostatics. PET-MAD's energies favour large dipoles more than r²SCAN's do, so it probably exaggerates differences between layers. The slab's free faces can set its gap. The melt's height is fixed by an assumed volume for each oxide, which the added thickness mostly repeats.", "note": "This is one small glass. Its step scatters from glass to glass by 0.6 to 1.2 V, depending on the layer, so only the mean of many is a prediction. A state's shares are as our DFT code divides it among the atoms, and another division would give other shares.", "caution": "Some of these results are doubtful; see the notes after them.", "zero_of_the_shifts": "The blank only adds HfO₂ to HfO₂, which should shift nothing, yet its vacuum step lies 0.26 ± 0.05 V from that of the stack with no layer, for an unknown cause. So the zero of these shifts is unsure by about that much, and those from the blank were mostly more negative than the measured ones.", "threshold_shift_of_all_cells_V": {"mean": -0.529, "standard_error": 0.073, "cells": 125, "mean_from_the_stack_with_no_layer": -0.262}, "r2SCAN": {"vacuum_step_hafnia_less_silica_eV": -0.818, "slab_gap_eV": 3.423, "highest_filled_state_shares": {"O": 0.96, "Si": 0.0, "Hf": 0.04, "Po": 0.0, "Tm": 0.0}, "lowest_empty_state_shares": {"O": 0.47, "Si": 0.02, "Hf": 0.02, "Po": 0.47, "Tm": 0.02}, "threshold_shift_V": -1.126, "largest_force_left_eV_per_angstrom": 0.324, "dopants": {"Po": {"effective_coordination_number": 3.6, "oxygen_bond_angstrom": 2.082, "share_of_its_oxygens_on_Si": 0.38, "share_of_its_oxygens_on_Hf": 0.38}, "Tm": {"effective_coordination_number": 5.32, "oxygen_bond_angstrom": 2.21, "share_of_its_oxygens_on_Si": 0.52, "share_of_its_oxygens_on_Hf": 0.44}}, "Si_O_Si_bridges": 40, "oxygens_on_one_Si": 16, "O_O_bonds": 0}, "structure_from_the_learned_potentials": {"cell_angstrom": [10.5, 10.5, 29.0], "elements": "O O O O O Si Si O Si Si Si Si O O O O O O Si O O O Si O Si Si O Si Si O O O O O O Si O O O O Si O O O O Si Si Si O O O Si Si Si O O O O O O O Si O O O Si O O Si Si O O Hf Hf O Hf Hf O Hf O O O O O Hf O O O O Hf O O Hf Hf Hf Hf Hf O Hf O O Hf Hf O O O O O O O O Hf O O Hf O Hf O O O O O Hf O O Hf O O O O O Hf O O O O Hf O Hf O O O Hf O Po Tm O O Tm O Tm O Po O O O Tm Tm O O O Tm O O O", "tags": "111000101010110100111100010011000101110011101011010100111101110001110000212121122211121111122121111122212111222222222221211111122122211121121222111111111111111111111", "positions_angstrom": [[7.373, 0.621, 9.672], [9.869, 6.876, 10.308], [2.149, 1.695, 19.974], [3.056, 2.138, 5.155], [9.836, 2.84, 7.448], [6.588, 8.017, 8.405], [10.41, 8.355, 10.641], [6.633, 6.939, 7.201], [3.266, 6.755, 9.824], [5.746, 5.693, 6.713], [6.924, 3.767, 12.182], [9.728, 3.36, 5.894], [9.237, 9.518, 10.399], [5.186, 1.048, 11.291], [7.892, 8.933, 8.25], [3.439, 8.247, 10.501], [4.562, 0.267, 6.323], [6.863, 2.815, 7.388], [5.959, 6.284, 10.908], [2.998, 2.636, 10.903], [7.534, 2.335, 11.62], [4.497, 5.859, 10.366], [1.737, 2.535, 5.989], [1.404, 1.349, 7.065], [3.181, 6.99, 6.568], [0.414, 5.642, 10.014], [0.522, 5.616, 8.397], [4.098, 9.515, 7.189], [1.918, 5.848, 14.973], [1.921, 7.444, 15.145], [2.936, 9.624, 8.341], [5.341, 8.984, 8.078], [10.031, 4.957, 6.019], [10.465, 4.405, 10.905], [1.696, 6.51, 6.167], [1.662, 1.646, 10.894], [1.942, 6.076, 10.418], [2.185, 2.405, 15.515], [3.284, 7.019, 8.203], [5.412, 4.876, 8.074], [2.49, 9.397, 9.848], [0.679, 1.714, 9.561], [5.385, 2.974, 9.739], [1.871, 3.975, 6.758], [5.287, 3.438, 12.316], [6.883, 3.196, 5.793], [4.561, 6.132, 15.713], [4.594, 2.561, 11.093], [3.531, 8.483, 6.066], [5.807, 5.171, 16.048], [0.426, 2.668, 5.033], [8.921, 1.227, 15.232], [5.512, 3.273, 8.188], [0.095, 1.511, 8.021], [0.219, 8.506, 12.196], [6.942, 5.013, 11.113], [1.038, 8.746, 9.581], [7.546, 8.235, 14.056], [6.562, 4.777, 5.664], [7.14, 10.182, 12.147], [3.455, 0.256, 14.379], [8.517, 10.154, 9.052], [9.449, 0.382, 7.923], [4.343, 6.039, 5.988], [8.344, 2.953, 5.186], [6.813, 0.922, 11.172], [2.351, 0.158, 10.838], [5.756, 6.975, 12.364], [0.892, 5.282, 6.859], [4.426, 1.811, 5.946], [4.299, 2.592, 7.369], [5.72, 2.302, 5.098], [7.345, 1.823, 23.537], [0.398, 2.801, 19.872], [2.092, 0.679, 23.956], [0.31, 8.113, 19.815], [3.844, 1.83, 23.536], [1.702, 5.101, 16.463], [0.575, 3.402, 16.523], [2.089, 5.933, 23.964], [0.341, 3.083, 21.958], [9.092, 8.373, 23.906], [7.502, 6.636, 18.235], [3.511, 5.419, 14.713], [3.841, 2.913, 19.814], [5.596, 0.679, 23.96], [0.901, 5.011, 14.028], [3.682, 9.381, 18.268], [1.882, 10.333, 16.425], [7.302, 2.814, 19.771], [0.456, 4.229, 18.456], [0.339, 5.608, 22.149], [3.84, 7.083, 23.534], [8.905, 0.147, 18.505], [9.092, 9.741, 22.427], [3.867, 8.237, 19.92], [7.356, 7.989, 19.801], [9.068, 4.207, 20.242], [9.122, 5.49, 18.577], [0.263, 9.627, 18.476], [9.09, 5.931, 23.967], [0.341, 1.826, 23.537], [5.593, 9.744, 22.431], [7.272, 9.381, 18.328], [5.592, 5.935, 23.963], [2.078, 9.507, 20.294], [2.295, 6.998, 19.802], [2.095, 4.273, 20.309], [7.344, 0.358, 22.139], [5.591, 3.121, 23.911], [9.093, 3.118, 23.919], [2.091, 9.747, 22.428], [2.088, 8.374, 23.9], [0.341, 8.334, 21.947], [7.342, 7.08, 23.536], [0.341, 0.361, 22.141], [9.091, 4.49, 22.444], [7.351, 3.081, 21.958], [5.588, 8.375, 23.906], [5.554, 9.535, 20.264], [3.842, 8.335, 21.948], [9.112, 6.928, 20.132], [2.099, 5.501, 18.501], [5.159, 10.404, 16.392], [3.762, 4.285, 18.344], [5.605, 0.188, 18.489], [9.018, 9.426, 20.28], [7.346, 8.33, 21.95], [3.841, 5.607, 22.151], [7.224, 1.385, 18.254], [3.845, 0.361, 22.144], [5.592, 4.495, 22.441], [2.094, 3.12, 23.911], [10.093, 2.434, 14.964], [7.371, 4.037, 18.17], [5.459, 7.016, 19.806], [0.34, 7.082, 23.533], [9.172, 1.68, 19.852], [1.971, 0.256, 18.443], [9.09, 0.674, 23.957], [5.462, 1.686, 19.932], [7.344, 5.607, 22.15], [2.089, 4.494, 22.44], [3.844, 3.083, 21.954], [5.738, 8.684, 13.445], [8.927, 9.278, 12.881], [6.582, 7.363, 9.875], [5.641, 4.187, 20.273], [7.565, 4.004, 15.667], [9.555, 0.27, 14.062], [3.296, 8.793, 16.144], [9.24, 0.434, 16.568], [4.212, 1.638, 15.739], [0.906, 1.894, 12.315], [0.645, 1.855, 17.93], [7.494, 1.944, 15.2], [10.262, 3.736, 12.854], [5.681, 5.418, 18.398], [4.946, 7.619, 15.076], [9.365, 4.567, 16.532], [3.822, 1.531, 17.906], [1.303, 0.734, 14.53], [3.916, 6.663, 17.158], [0.31, 6.72, 18.297], [7.908, 4.147, 13.421]]}, "structure_after_r2SCAN": {"cell_angstrom": [10.5, 10.5, 29.0], "elements": "O O O O O Si Si O Si Si Si Si O O O O O O Si O O O Si O Si Si O Si Si O O O O O O Si O O O O Si O O O O Si Si Si O O O Si Si Si O O O O O O O Si O O O Si O O Si Si O O Hf Hf O Hf Hf O Hf O O O O O Hf O O O O Hf O O Hf Hf Hf Hf Hf O Hf O O Hf Hf O O O O O O O O Hf O O Hf O Hf O O O O O Hf O O Hf O O O O O Hf O O O O Hf O Hf O O O Hf O Po Tm O O Tm O Tm O Po O O O Tm Tm O O O Tm O O O", "tags": "111000101010110100111100010011000101110011101011010100111101110001110000212121122211121111122121111122212111222222222221211111122122211121121222111111111111111111111", "positions_angstrom": [[7.331, 0.619, 9.619], [9.964, 6.922, 10.487], [1.498, 1.348, 19.461], [3.056, 2.138, 5.155], [9.836, 2.84, 7.448], [6.588, 8.017, 8.405], [10.433, 8.459, 10.754], [6.633, 6.939, 7.201], [3.28, 6.76, 9.838], [5.746, 5.693, 6.713], [6.732, 3.681, 12.091], [9.728, 3.36, 5.894], [9.195, 9.499, 10.376], [5.062, 1.009, 11.198], [7.892, 8.933, 8.25], [3.449, 8.257, 10.516], [4.562, 0.267, 6.323], [6.863, 2.815, 7.388], [6.038, 6.319, 10.927], [2.875, 2.643, 10.882], [7.404, 2.24, 11.588], [4.528, 5.956, 10.481], [1.737, 2.535, 5.989], [1.404, 1.349, 7.065], [3.181, 6.99, 6.568], [0.419, 5.643, 10.024], [0.522, 5.616, 8.397], [4.098, 9.515, 7.189], [1.401, 5.456, 14.679], [1.334, 7.038, 14.832], [2.936, 9.624, 8.341], [5.341, 8.984, 8.078], [10.031, 4.957, 6.019], [10.378, 4.355, 10.779], [1.696, 6.51, 6.167], [1.598, 1.601, 10.851], [1.968, 6.032, 10.408], [1.529, 1.972, 15.05], [3.284, 7.019, 8.203], [5.412, 4.876, 8.074], [2.514, 9.404, 9.851], [0.646, 1.697, 9.534], [5.31, 2.966, 9.724], [1.871, 3.975, 6.758], [5.121, 3.389, 12.262], [6.883, 3.196, 5.793], [4.066, 5.843, 15.2], [4.469, 2.52, 11.031], [3.531, 8.483, 6.066], [5.315, 4.894, 15.529], [0.426, 2.668, 5.033], [8.276, 0.828, 14.698], [5.512, 3.273, 8.188], [0.095, 1.511, 8.021], [0.092, 8.747, 12.324], [6.872, 4.934, 11.044], [1.052, 8.764, 9.661], [6.972, 8.644, 14.392], [6.562, 4.777, 5.664], [6.867, 9.944, 11.935], [2.873, -0.166, 13.891], [8.503, 10.157, 9.039], [9.449, 0.382, 7.923], [4.343, 6.039, 5.988], [8.344, 2.953, 5.186], [6.691, 0.811, 11.105], [2.371, 0.168, 10.814], [6.244, 7.196, 12.298], [0.892, 5.282, 6.859], [4.426, 1.811, 5.946], [4.299, 2.592, 7.369], [5.72, 2.302, 5.098], [6.681, 1.473, 23.065], [-0.283, 2.396, 19.426], [1.428, 0.33, 23.484], [-0.343, 7.765, 19.355], [3.181, 1.48, 23.064], [1.192, 4.671, 16.127], [-0.031, 3.011, 16.081], [1.425, 5.584, 23.492], [-0.322, 2.733, 21.486], [8.428, 8.023, 23.434], [6.879, 6.296, 17.786], [2.967, 5.049, 14.308], [3.205, 2.558, 19.354], [4.933, 0.33, 23.488], [0.342, 4.622, 13.795], [3.05, 9.046, 17.805], [1.268, 9.94, 15.95], [6.638, 2.462, 19.306], [-0.187, 3.815, 18.032], [-0.324, 5.259, 21.678], [3.176, 6.734, 23.062], [8.269, -0.191, 17.988], [8.429, 9.391, 21.955], [3.23, 7.905, 19.458], [6.719, 7.653, 19.335], [8.397, 3.841, 19.78], [8.485, 5.135, 18.138], [-0.398, 9.242, 17.981], [8.426, 5.582, 23.495], [-0.322, 1.476, 23.065], [4.93, 9.394, 21.959], [6.631, 9.044, 17.852], [4.928, 5.586, 23.491], [1.412, 9.169, 19.81], [1.664, 6.666, 19.349], [1.441, 3.908, 19.87], [6.681, 0.008, 21.667], [4.928, 2.772, 23.439], [8.429, 2.768, 23.447], [1.428, 9.397, 21.956], [1.425, 8.025, 23.428], [-0.323, 7.985, 21.475], [6.679, 6.73, 23.064], [-0.323, 0.012, 21.669], [8.428, 4.14, 21.972], [6.688, 2.731, 21.486], [4.924, 8.026, 23.434], [4.903, 9.205, 19.785], [3.179, 7.986, 21.476], [8.467, 6.581, 19.688], [1.424, 5.1, 18.154], [4.543, 10.015, 15.869], [3.127, 3.95, 17.914], [4.978, -0.173, 17.993], [8.368, 9.082, 19.791], [6.683, 7.98, 21.478], [3.177, 5.258, 21.679], [6.575, 1.06, 17.742], [3.182, 0.012, 21.672], [4.928, 4.146, 21.97], [1.43, 2.771, 23.439], [9.44, 2.056, 14.555], [6.724, 3.687, 17.695], [4.813, 6.686, 19.341], [-0.324, 6.732, 23.061], [8.491, 1.314, 19.386], [1.307, -0.124, 17.952], [8.427, 0.325, 23.485], [4.81, 1.326, 19.432], [6.68, 5.258, 21.678], [1.425, 4.144, 21.968], [3.18, 2.733, 21.482], [5.326, 8.779, 13.391], [8.381, 8.664, 12.734], [6.665, 7.3, 9.817], [4.997, 3.831, 19.798], [6.989, 3.548, 15.418], [8.975, -0.062, 13.513], [2.728, 8.427, 15.702], [8.543, 0.024, 16.035], [3.512, 1.258, 15.272], [0.693, 1.724, 12.177], [-0.092, 1.434, 17.46], [6.848, 1.547, 14.599], [9.782, 3.4, 12.575], [5.03, 5.11, 17.914], [4.307, 7.304, 14.444], [8.806, 4.234, 16.138], [3.182, 1.169, 17.395], [0.687, 0.232, 13.965], [3.49, 6.387, 16.649], [-0.324, 6.325, 17.879], [7.65, 4.066, 13.341]]}, "notes_on_the_results": {"known_limit": "Where our DFT code holds a lanthanide's 4f shell in the core, it uses pslibrary's PAW files with an added f projector. That projector was set by agreement with VASP, so a repeat in VASP isn't wholly independent. "}, "run_times": ["melt and quench of 2 cells with the learned potential PET-MAD, 64 runs (165 atoms): 2,279 to 7,648 s each on 4 vCPUs (AMD EPYC, Intel Xeon).", "r²SCAN relaxation in our DFT code, 127 runs (165 atoms): 363 to 1,879 s each on 16 vCPUs (AMD EPYC, Intel Xeon).", "HSE06 single point in our DFT code, 4 runs (165 atoms): 775 to 1,304 s each on 16 vCPUs (AMD EPYC, Intel Xeon)."]}